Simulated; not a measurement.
{"molecule": "Mn(MeCp)", "what": "How (methylcyclopentadienyl)manganese ionises, takes up an electron and breaks into ions, in the gas", "formula": "C6H7Mn", "ligands": {"MeCp": "methylcyclopentadienyl"}, "about": "Each species is calculated as one molecule in vacuum, in its lowest form found. Molecules are chosen to fill series, and some have never been made.", "series": ["The ions of M(MeCp), in the gas", "The ions of MnX, in the gas", "The ions of Mn(MeCp)(CO)ₙ, in the gas", "Ions by the loss of MeCp from M(MeCp), in the gas", "Ions by the loss of X from MnX, in the gas", "Ions by the loss of MeCp from Mn(MeCp)(CO)ₙ, in the gas"], "method": {"program": "PySCF 2.15.1, with density fitting. Our own code converges most of its orbitals, by direct minimisation, moves the atoms, and does some of its sums in a faster order.", "structures": "Relaxed in ωB97X-D3(BJ) and def2-TZVP (def2-SVP on C and H past 12 atoms), with core potentials beyond Kr, and with diffuse s and p functions for an anion. Differences of its forces gave the harmonic vibrations. Hirshfeld's charges and spins rest on spherical, spin-restricted Hartree–Fock atoms in their ground configurations, with fractional fillings.", "search": "A neutral's shapes, conformers and spins were searched with the learned potential OrbMol-v2, and then with DFT. Each ion was relaxed in its likely spins, first in def2-SVP, from the neutral's structure, from forms that the potential proposed and, with up to 8 atoms, from stretched and bent ones. It's the lowest form that any start reached, even if its bonds changed. Other isomers weren't searched for, and may lie lower.", "energies": "Differences of single points on those structures, with all electrons and scalar relativity (X2C), in x2c-TZVPPall with diffuse s, p and d functions (on H, x2c-TZVPall with a diffuse s). Each electronic state is the lowest found in ωB97X-D3(BJ), and the other methods start from it. Open shells are unrestricted, and so is a singlet where that was found to lower it. The main method is ωB97M-V, whose VV10 term is added after convergence, and B2GP-PLYP is a double hybrid. Each species has the spin that is lowest in ωB97M-V, unless all three other functionals put another lower. PBE0, and r²SCAN more so, tend to spread a hole or an extra electron too widely, which makes such ions too stable. An anion counts only if it holds its electron, in ωB97M-V and at its own structure, since the energy of one that doesn't depends on the basis.", "CCSD(T)": "On BHandHLYP's determinant of the same state, in x2c-QZVPPall with diffuse s to f functions (on H, x2c-TZVPPall with diffuse s and p). The empty orbitals are cut to the natural ones with fillings over about 10⁻⁴, and MP2 adds the rest. The valence is correlated, with the outer core of groups 1 to 12 and the filled d shell of groups 13 and 14. It isn't extrapolated to a complete basis.", "shared_terms": "Every method's value includes the same spin–orbit shift, from two-component X2C with Boettger's screening, in a split-valence basis, with 30% exact and 70% non-collinear Slater exchange, whose spin part is scaled where a transition metal's spin would otherwise change. In tests that scaling itself lowered a state by up to 0.14 eV (2% of an ionisation energy), and which states had it isn't recorded. The shift can also miss much of a degenerate level's lowering, which matters most in small radicals of heavy metals. Adiabatic values and thresholds are for 0 K, with the same unscaled zero-point energies. Vertical ones have none. An affinity is positive where the anion lies below the neutral.", "neutrals_whose_search_was_refined_in_PBE0-D3(BJ)_in_dft": ["Mn(MeCp)", "MeCp"]}, "checks_against_measurements": ["On 24 measured vertical ionisation energies of transition metals' compounds (d⁰ and d¹⁰ halides and oxides, metallocenes and two carbonyls), ωB97M-V is off by a mean of 0.22 eV (2.3%), which passes the limit of 5% that was set beforehand, as do its trends. Its mean signed error is -0.7%, and its largest is 0.64 eV. Its differences between related molecules are 32% off, and 27 of the 30 that are clearly not zero have the right sign. The other methods' mean errors are PBE0-D3(BJ) 3.5% on 24, r²SCAN-D4 4.2% on 24, B2GP-PLYP-D3(BJ) 4.2% on 24, CCSD(T) 1.6% on 16.", "On 23 measured adiabatic ionisation energies of transition metals' compounds (small oxides, carbonyls, Cp compounds and three monofluorides), ωB97M-V is off by a mean of 0.22 eV (2.9%), which passes the limit of 5% that was set beforehand, as do its trends. Its mean signed error is -1.8%, and its largest is 0.68 eV. Its differences between related molecules are 16% off, and 37 of the 38 that are clearly not zero have the right sign. The other methods' mean errors are PBE0-D3(BJ) 2.4% on 23, r²SCAN-D4 2.7% on 23, B2GP-PLYP-D3(BJ) 7.1% on 23, CCSD(T) 1.7% on 14.", "On 36 measured adiabatic electron affinities of transition metals' compounds (mostly oxides and carbonyls, with only two halides), ωB97M-V is off by a mean of 0.20 eV (9.8%), which passes the limit of 12% that was set beforehand, as do its trends. It had no case like this one, so this counts as unchecked.", "On 14 measured vertical detachment energies (two thirds of them of metal halides' closed-shell anions), ωB97M-V is off by a mean of 0.13 eV (2.7%), but that is too few to judge. It gave no value for 1 more. Its mean signed error is -2.0%, and its largest is 0.22 eV. Its differences between related molecules are 17% off, and 5 of the 5 that are clearly not zero have the right sign. The other methods' mean errors are PBE0-D3(BJ) 11.1% on 14, r²SCAN-D4 15.0% on 14, B2GP-PLYP-D3(BJ) 5.4% on 14, CCSD(T) 1.2% on 14.", "On 16 measured thresholds of dissociative ionisation (of halomethanes, three hydrides and three carbonyls), ωB97M-V is off by a mean of 0.25 eV (2.1%), which passes the limit of 3% that was set beforehand, as do its trends. It had no case like this one, so this counts as unchecked.", "Vertical affinities and the other thresholds have no check of their own."], "check_of_the_search": "120 of these molecules, of up to 25 atoms, were drawn at random and calculated again from other starts, with twice the search. Of 63 main-group ones, 59 kept their ionisation energies and adiabatic affinity within 0.05 eV (about 0.5% of an ionisation energy), and in 1 a value changed by over 0.2 eV or only one search found the ion. Of 57 with a transition metal, 54 kept their ionisation energies and adiabatic affinity within 0.05 eV (about 0.5% of an ionisation energy), and in none a value changed by over 0.2 eV or only one search found the ion.", "check_in_a_second_code": "Psi4 1.11 repeated ωB97M-V's single points for 56 small molecules drawn at random, from its own first guess and with no search for the electronic state. Of 99 adiabatic ionisation energies and affinities, 88 agree within 0.02 eV (about 0.2% of an ionisation energy, or 1% of an affinity), and 9 differ by over 0.1 eV. In 8 of those Psi4's total energies are the higher, as they would be if it stopped in a higher state. The median difference is 0.3 meV. ", "doubts": ["Some of these results are doubtful; see the notes after them."], "ionisation": {"vertical_ionisation_energy": {"eV": {"ωB97M-V": 6.69, "PBE0-D3(BJ)": 6.79, "r²SCAN-D4": 6.94, "B2GP-PLYP-D3(BJ)": 6.81, "CCSD(T)": 6.95}, "agreement": "They agree on its sign, and span 0.26 eV (4% of ωB97M-V's).", "of_which_eV": {"spin–orbit": 0.0}}, "adiabatic_ionisation_energy": {"eV": {"ωB97M-V": 6.5, "PBE0-D3(BJ)": 6.6, "r²SCAN-D4": 6.74, "B2GP-PLYP-D3(BJ)": 6.64, "CCSD(T)": 6.72}, "agreement": "They agree on its sign, and span 0.24 eV (4% of ωB97M-V's).", "of_which_eV": {"zero-point": 0.02, "spin–orbit": 0.0}}, "the_ion's_relaxation_from_the_neutral's_structure_in_ωB97M-V_eV": -0.21, "the_orbital_that_is_emptied_in_ωB97M-V": {"percent_on": {"Mn 4s": 87, "beyond the free atoms' filled and partly filled shells": 8}, "rms_radius_Å": 1.8, "without_that_electron_it_is_a": "sextet"}}, "attachment": {"vertical_electron_affinity": {"eV": {"ωB97M-V": 0.61, "PBE0-D3(BJ)": 0.31, "r²SCAN-D4": 0.27, "B2GP-PLYP-D3(BJ)": 0.43, "CCSD(T)": 0.53}, "agreement": "They agree on its sign, and span 0.34 eV (56% of ωB97M-V's).", "of_which_eV": {"spin–orbit": 0.0}}, "adiabatic_electron_affinity": {"eV": {"ωB97M-V": 0.76, "PBE0-D3(BJ)": 0.52, "r²SCAN-D4": 0.3, "B2GP-PLYP-D3(BJ)": 0.76, "CCSD(T)": 0.62}, "agreement": "They agree on its sign, and span 0.46 eV (61% of ωB97M-V's).", "of_which_eV": {"zero-point": 0.03, "spin–orbit": 0.0}}, "anion's_vertical_detachment_energy": {"eV": {"ωB97M-V": 1.39, "PBE0-D3(BJ)": 1.02, "r²SCAN-D4": 0.89, "B2GP-PLYP-D3(BJ)": 1.22, "CCSD(T)": 1.31}, "agreement": "They agree on its sign, and span 0.50 eV (36% of ωB97M-V's).", "of_which_eV": {"spin–orbit": 0.0}}, "the_ion's_relaxation_from_the_neutral's_structure_in_ωB97M-V_eV": -0.12, "the_extra_electron's_orbital_in_the_relaxed_anion_in_ωB97M-V": {"percent_on": {"Mn 4s": 87, "beyond the free atoms' filled and partly filled shells": 9}, "rms_radius_Å": 2.3, "without_that_electron_it_is_a": "septet"}}, "breaking": {"a_threshold_is": "The least energy that an electron has to bring, for two parts at rest in their lowest forms. An ion can appear later than that, since no barrier or rate of breaking is calculated, and attachment happens only at the molecule's resonances, which aren't calculated either. A negative threshold means that the step gives out energy. To break a bond into neutrals or an ion pair, an electron usually has to excite the molecule first, which can take several eV more than the energy given. Only the breaks that are listed were calculated, and another, such as one within a ligand or the loss of H2 or HX, may need less.", "breaks": [{"parts": [{"species": "Mn", "name": "manganese atom", "spins": {"Mn": "sextet", "Mn⁺": "septet"}, "in_ωB97M-V_eV": {"adiabatic ionisation energy": 7.56}, "notes": ["The lowest form found of Mn⁻ doesn't hold its electron in ωB97M-V."]}, {"species": "MeCp", "name": "methylcyclopentadienyl radical", "spins": {"MeCp": "doublet", "MeCp⁺": "triplet", "MeCp⁻": "singlet"}, "in_ωB97M-V_eV": {"adiabatic ionisation energy": 8.0, "adiabatic electron affinity": 1.6}}], "thresholds": [{"bond dissociation energy at 0 K": "Mn(MeCp) → Mn + MeCp", "eV": {"ωB97M-V": 2.07, "PBE0-D3(BJ)": 2.47, "r²SCAN-D4": 2.74, "B2GP-PLYP-D3(BJ)": 2.25, "CCSD(T)": 2.46}, "agreement": "They agree on its sign, and span 0.67 eV (32% of ωB97M-V's).", "of_which_eV": {"zero-point": -0.1, "spin–orbit": 0.0}}, {"dissociative ionisation": "e⁻ + Mn(MeCp) → Mn⁺ + MeCp + 2 e⁻", "eV": {"ωB97M-V": 9.63, "PBE0-D3(BJ)": 9.6, "r²SCAN-D4": 9.7, "B2GP-PLYP-D3(BJ)": 9.61, "CCSD(T)": 9.87}, "agreement": "They agree on its sign, and span 0.27 eV (3% of ωB97M-V's).", "of_which_eV": {"zero-point": -0.1, "spin–orbit": 0.0}, "dissociation_energy_of_Mn(MeCp)⁺_into_these_in_ωB97M-V_eV": 3.13}, {"dissociative ionisation": "e⁻ + Mn(MeCp) → Mn + MeCp⁺ + 2 e⁻", "eV": {"ωB97M-V": 10.07, "PBE0-D3(BJ)": 10.38, "r²SCAN-D4": 10.59, "B2GP-PLYP-D3(BJ)": 10.13, "CCSD(T)": 10.55}, "agreement": "They agree on its sign, and span 0.52 eV (5% of ωB97M-V's).", "of_which_eV": {"zero-point": -0.07, "spin–orbit": 0.0}, "dissociation_energy_of_Mn(MeCp)⁺_into_these_in_ωB97M-V_eV": 3.57}, {"dissociative attachment": "e⁻ + Mn(MeCp) → Mn + MeCp⁻", "eV": {"ωB97M-V": 0.47, "PBE0-D3(BJ)": 0.93, "r²SCAN-D4": 1.24, "B2GP-PLYP-D3(BJ)": 0.59, "CCSD(T)": 0.81}, "agreement": "They agree on its sign, and span 0.77 eV (164% of ωB97M-V's).", "of_which_eV": {"zero-point": -0.12, "spin–orbit": 0.0}, "dissociation_energy_of_Mn(MeCp)⁻_into_these_in_ωB97M-V_eV": 1.22}, {"ion pair": "e⁻ + Mn(MeCp) → Mn⁺ + MeCp⁻ + e⁻", "eV": {"ωB97M-V": 8.03, "PBE0-D3(BJ)": 8.05, "r²SCAN-D4": 8.2, "B2GP-PLYP-D3(BJ)": 7.96, "CCSD(T)": 8.21}, "agreement": "They agree on its sign, and span 0.25 eV (3% of ωB97M-V's).", "of_which_eV": {"zero-point": -0.12, "spin–orbit": 0.0}}]}], "notes": ["In ωB97M-V the lowest dissociative ionisation here is e⁻ + Mn(MeCp) → Mn⁺ + MeCp + 2 e⁻, at 9.63 eV. It's the lowest in the other methods too."]}, "structures": [{"species": "Mn(MeCp)", "spin": "septet", "⟨S²⟩_in_ωB97M-V": 12.01, "spins_relaxed": ["quintet", "septet"], "in_ωB97X-D3(BJ)": {"parts": [{"part": "Mn", "count": 1, "Hirshfeld_charge_e": 0.16, "Hirshfeld_spin": 5.7}, {"part": "MeCp", "count": 1, "distances_Å": {"Mn–C": [2.384, 2.385, 2.386, 2.386, 2.402]}, "Hirshfeld_charge_e": -0.16, "Hirshfeld_spin": 0.3}], "zero_point_energy_eV": 3.033, "atoms_Å": "Mn 0.000 0.000 0.000; C 2.337 -0.430 -0.220; C 1.959 -0.876 1.080; C 2.493 -0.362 2.390; C 1.037 -1.948 0.906; C 0.858 -2.170 -0.490; C 1.662 -1.230 -1.187; H 3.041 0.376 -0.432; H 1.755 -0.477 3.198; H 2.763 0.703 2.324; H 3.399 -0.916 2.687; H 0.567 -2.515 1.711; H 0.220 -2.930 -0.942; H 1.752 -1.139 -2.270"}}, {"species": "Mn(MeCp)⁺", "spin": "sextet", "⟨S²⟩_in_ωB97M-V": 8.76, "spins_relaxed": ["doublet", "quartet", "sextet", "octet"], "starts_relaxed": {"by the learned potential": 36, "by DFT": 6}, "in_ωB97X-D3(BJ)": {"parts": [{"part": "Mn", "count": 1, "Hirshfeld_charge_e": 0.78, "Hirshfeld_spin": 4.64}, {"part": "MeCp", "count": 1, "distances_Å": {"Mn–C": [2.248, 2.248, 2.249, 2.249, 2.273]}, "Hirshfeld_charge_e": 0.22, "Hirshfeld_spin": 0.36}], "zero_point_energy_eV": 3.056, "atoms_Å": "Mn 0.000 0.000 0.000; C 2.216 -0.320 -0.210; C 1.837 -0.764 1.098; C 2.394 -0.270 2.404; C 0.906 -1.839 0.924; C 0.734 -2.071 -0.478; C 1.545 -1.132 -1.179; H 2.937 0.470 -0.426; H 1.676 -0.394 3.227; H 2.693 0.787 2.347; H 3.293 -0.853 2.660; H 0.450 -2.418 1.729; H 0.116 -2.850 -0.928; H 1.659 -1.064 -2.263"}}, {"species": "Mn(MeCp)⁻", "spin": "sextet", "⟨S²⟩_in_ωB97M-V": 8.77, "spins_relaxed": ["doublet", "quartet", "sextet", "octet"], "starts_relaxed": {"by the learned potential": 36, "by DFT": 6}, "in_ωB97X-D3(BJ)": {"parts": [{"part": "Mn", "count": 1, "Hirshfeld_charge_e": -0.32, "Hirshfeld_spin": 4.9}, {"part": "MeCp", "count": 1, "distances_Å": {"Mn–C": [2.75, 2.751, 2.754, 2.767, 2.77]}, "Hirshfeld_charge_e": -0.68, "Hirshfeld_spin": 0.1}], "zero_point_energy_eV": 3.007, "atoms_Å": "Mn 0.000 0.000 0.000; C 2.624 -0.793 -0.229; C 2.230 -1.197 1.076; C 2.754 -0.644 2.376; C 1.286 -2.251 0.930; C 1.102 -2.499 -0.460; C 1.929 -1.597 -1.177; H 3.335 0.005 -0.459; H 1.992 -0.707 3.171; H 3.033 0.417 2.272; H 3.648 -1.191 2.728; H 0.786 -2.773 1.750; H 0.424 -3.236 -0.897; H 2.001 -1.516 -2.264"}}], "notes_on_the_results": {"doubts": ["ωB97M-V is 0.48 eV from CCSD(T) for e⁻ + Mn(MeCp) → Mn + MeCp⁺ + 2 e⁻ (and over 0.35 eV for 1 more threshold), so the main value is unsure.", "The methods disagree on the spin of MeCp⁺: the singlet is lower in ωB97M-V, by up to 0.04 eV. The relaxed MeCp⁺ is taken as the triplet in every method."]}, "run_times": ["ωB97X-D3(BJ) relaxations of a neutral species, with its vibrations, and its single points in four functionals and with spin–orbit coupling, and its ions at that structure, its Hartree–Fock orbitals and its dipole in small fields, in PySCF (14 atoms): 898 s on 8 vCPUs (AMD EPYC).", "CCSD(T) in a quadruple-zeta basis, in PySCF, 6 runs (14 atoms): 3,351 to 7,479 s each on 16 vCPUs (AMD EPYC, Intel Xeon).", "search over the ions' shapes, conformers and spins, with the learned potential OrbMol-v2, 2 runs (13 to 14 atoms): 75 to 146 s each on 4 vCPUs (AMD EPYC).", "ωB97X-D3(BJ) relaxations of a cation, with its vibrations, and its single points in four functionals and with spin–orbit coupling, in PySCF (14 atoms): 874 s on 8 vCPUs (AMD EPYC).", "ωB97X-D3(BJ) relaxations of an anion, with its vibrations, and its single points in four functionals and with spin–orbit coupling, in PySCF (14 atoms): 904 s on 8 vCPUs (AMD EPYC).", "ωB97X-D3(BJ) relaxations of a neutral species, with its vibrations, and its single points in four functionals and with spin–orbit coupling, and its ions at that structure, its Hartree–Fock orbitals and its dipole in small fields, in PySCF, 2 runs (1 to 13 atoms): 144 to 669 s each on 4 vCPUs (AMD EPYC).", "CCSD(T) in a quadruple-zeta basis, in PySCF, 2 runs (1 atoms): 14 to 21 s each on 4 vCPUs (AMD EPYC).", "ωB97X-D3(BJ) relaxations of a cation, with its vibrations, and its single points in four functionals and with spin–orbit coupling, in PySCF, 2 runs (1 to 13 atoms): 63 to 481 s each on 4 vCPUs (AMD EPYC).", "ωB97X-D3(BJ) relaxations of an anion, in PySCF (1 atoms): 44 s on 4 vCPUs (AMD EPYC).", "CCSD(T) in a quadruple-zeta basis, in PySCF, 6 runs (13 atoms): 183 to 767 s each on 8 vCPUs (AMD EPYC).", "ωB97X-D3(BJ) relaxations of an anion, with its vibrations, and its single points in four functionals and with spin–orbit coupling, in PySCF (13 atoms): 534 s on 4 vCPUs (AMD EPYC)."]}